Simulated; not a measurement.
{"formula": "Cu2NiSn", "space_group": "Fm-3m", "property": "relaxed structure and ground state", "method": {"name": "revPBE", "program": "dft", "in_general": "The crystal is relaxed with density functional theory in a plane-wave PAW code, using revPBE, a GGA functional, with spin. DFT starts from a learned potential's guess (PET-MAD or PET-OMat) where that lies near the starting structure, and from the starting structure too where the guess goes far. A few collinear magnetic orders are tried wherever a moment survives, and the relaxation keeps the starting symmetry unless such an order lowers it. All this is at 0 K, for perfectly ordered crystals, without zero-point energy, spin–orbit coupling, a Hubbard U or long-range dispersion forces."}, "values": {"volume_Å3_per_atom": 14.36, "density_g_per_cm3": 8.8, "formation_energy_eV_per_atom": 0.056, "band_gap_eV": 0.0, "magnetic_order": "none"}, "structure": {"cell": {"a": 6.125}, "sites": [["Cu", "8c", 0.25, 0.25, 0.25], ["Ni", "4a", 0, 0, 0], ["Sn", "4b", 0.5, 0.5, 0.5]], "relaxed_in": "revPBE", "starting_structure": "a calculated one from the Materials Project", "before_relaxation": {"space_group": "Fm-3m", "cell": {"a": 6.051}, "sites": [["Cu", "8c", 0.25, 0.25, 0.25], ["Ni", "4a", 0, 0, 0], ["Sn", "4b", 0.5, 0.5, 0.5]]}}, "notes_on_the_results": {"notes": ["Relaxed Cu₂NiSn: space group Fm-3m, 4 atoms in the primitive cell, 14.36 Å³ per atom, 8.80 g/cm³", "Neighbours: Cu has 4 Ni at 2.65 Å, 4 Sn at 2.65 Å and 6 Cu at 3.06 Å. Ni has 8 Cu at 2.65 Å and 6 Sn at 3.06 Å. Sn has 8 Cu at 2.65 Å and 6 Ni at 3.06 Å.", "Formation energy: 0.056 eV per atom, from fcc Cu (space group Fm-3m), ferromagnetic fcc Ni (space group Fm-3m) and grey Sn (space group Fd-3m).", "Magnetism: no moments. No lower state came from starting with parallel or opposed spins.", "Band gap (revPBE): none, so it is a metal. The density of states at the Fermi level, averaged over about 0.1 eV, is 0.46 per eV per atom."]}, "run_times": {"this_calculation": ["The learned potential PET-OMat, first guess at the structure, which DFT may not use (4 atoms): 7 s on 4 vCPUs (Intel Xeon).", "revPBE single point, 7 runs: from 3 s (4 atoms, 6×6×6 k-mesh, spin-polarised) to 8 s (8 atoms, 256 k-points, spin-polarised, light settings) on 4 vCPUs (AMD EPYC), summing to 32 s.", "revPBE relaxation, 2 runs (4 atoms, 4 steps): 3 s (9×9×9 k-mesh) and 6 s (15×15×15 k-mesh) on 4 vCPUs (AMD EPYC).", "revPBE single point with band energies (4 atoms, 9×9×9 k-mesh, bands at 132 k-points): 3 s on 4 vCPUs (AMD EPYC).", "Together these used 3.4 vCPU-minutes."]}}